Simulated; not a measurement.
{"material": "amorphous In₅₉Ga₂₂Al₁₉ oxide", "family": "amorphous oxide semiconductors", "design": {"base": "In", "second": "Ga", "second_percent": 22, "third": "Al", "third_percent": 19, "fourth": null, "fourth_percent": 0}, "nominal_atomic_percent": {"Al": 7.6, "Ga": 8.8, "In": 23.6, "O": 60.0}, "method": "One cell of this glass, which learned potentials quenched from the melt and DFT then relaxed. One cell's values scatter about the glass's. Springs kept the hot anions from pairing. So fast a quench leaves more disorder than a real glass has, and the composition may really crystallise or unmix. VASP then calculated the cells in r²SCAN+rVV10 at one k-point, without spin. A cell counts as relaxed if no force is over 0.15 eV/Å. A learned potential proposes how the ions follow a strain or a field, and directions in which it slides are pinned. That can leave one cell's modulus a fifth too high. The moduli are Voigt's averages, an upper bound. Neighbours are counted within 1.32 times the cation's usual distance to its three nearest anions, and their means are over the cations. The mean bond length averages each kind of bond's median. The formation energy is from the elements' crystals and molecules, whose runs had their own cutoff and k-meshes, with no correction. The electrons' responses are plain r²SCAN's. ε∞ is from our DFT code, by perturbation theory on a 3×3×3 mesh, with the cells as VASP had relaxed them. The ions' part of κ is VASP's, with Born charges from a finite field at one k-point. The spectrum is VASP's, of independent electrons on a 3×3×3 mesh, with the empty bands raised by HSE06's shift. Tauc's line is fitted where α is 30,000 to 200,000 per cm, and no gap is given where it ends well below the cells' lowest transitions. The index is at 633 nm, from our DFT code's ε∞, with that spectrum's dispersion.", "check_against_measurements": {"summary": "Against measurements on dense films and bulk glasses of oxides and oxynitrides, this method's mean error, and its root-mean-square error in a change, were: density 1% low and 5% (45 cases); Young's modulus 18% low and 21% (29 cases); index 1% high and 3% (34 cases); dielectric constant κ 3% low and 37% (76 cases); Tauc gap 13% low and 23% (31 cases, and 1 with no value). Over amorphous materials of all sorts, they were 1% high and 2% for 50 bond lengths, and 1% high and 13% for 53 coordination numbers. No formation energy or thermal conductivity was compared. Those cases had ε∞ from VASP's finite field at one k-point, so the index and κ with our DFT code's ε∞ haven't been compared with measurements.", "properties": {"density": {"bar": "met", "least_change_taken_as_resolved": "12%"}, "Young's modulus": {"bar": "missed, with an error in a change of 21% (23% among films), against a bar of 11% and 64% for predicting no change", "least_change_taken_as_resolved": "26%"}, "refractive index": {"bar": "missed, with an error in a change of 4.1% among films, against a bar of 3.5% and 19% for predicting no change", "least_change_taken_as_resolved": "7%"}, "dielectric constant κ": {"bar": "missed, with an error in a change of 37% (45% among films), against a bar of 15% and 90% for predicting no change", "least_change_taken_as_resolved": "57%"}, "mean bond length": {"bar": "missed, with an error in a change of 2.7% among films, against a bar of 2% and 22% for predicting no change", "least_change_taken_as_resolved": "4%"}, "mean coordination number": {"bar": "missed, with an error in a change of 13% (15% among films), against a bar of 10% and 69% for predicting no change", "least_change_taken_as_resolved": "17%"}}}, "atoms_in_the_cell": {"Al": 8, "Ga": 8, "In": 24, "O": 60}, "density_g_per_cm3": 5.803, "youngs_modulus_gpa": 102.468, "mean_coordination": 5.15, "mean_bond_length_angstrom": 2.051, "formation_energy_ev_per_atom": -2.075, "static_dielectric_constant": 12.531, "refractive_index": 2.023, "bulk_modulus_gpa": 98.48, "shear_modulus_gpa": 38.621, "electronic_dielectric_constant": 3.911, "hse06_gap_between_levels_at_gamma_ev": 2.574, "failures": [], "structure_from_the_learned_potential": {"cubic_cell_side_angstrom": 10.914, "positions_angstrom": {"Al": [[3.403, 5.115, 10.026], [1.412, 2.948, 2.303], [9.625, 1.375, 3.388], [2.745, 0.568, 1.179], [5.934, 10.522, 8.87], [5.768, 8.226, 5.155], [4.987, 5.927, 3.452], [1.07, 5.766, 0.802]], "Ga": [[6.605, 5.373, 6.138], [3.534, 1.161, 7.057], [2.457, 8.714, 5.76], [3.373, 9.291, 10.197], [8.263, 7.244, 0.356], [8.831, 3.641, 6.191], [10.588, 7.768, 4.059], [0.202, 1.927, 7.666]], "In": [[10.127, 10.137, 6.238], [4.931, 0.122, 3.748], [1.845, 0.282, 3.959], [5.927, 8.493, 1.447], [0.631, 7.685, 8.884], [7.276, 0.657, 0.72], [6.82, 3.093, 3.385], [2.791, 2.346, 9.843], [2.737, 8.191, 2.597], [8.523, 1.989, 9.03], [5.856, 7.183, 9.12], [6.454, 4.444, 0.518], [3.644, 6.322, 7.109], [0.166, 9.104, 1.075], [6.955, 0.59, 6.198], [3.764, 3.357, 5.181], [0.877, 4.58, 7.497], [8.195, 9.69, 3.367], [9.471, 4.838, 2.582], [5.862, 3.265, 8.467], [9.285, 5.167, 9.342], [8.808, 7.245, 7.015], [8.773, 9.777, 9.36], [1.64, 5.531, 4.067]], "O": [[0.147, 6.018, 10.24], [7.588, 3.877, 9.666], [8.32, 5.12, 7.211], [8.961, 2.991, 3.275], [7.652, 2.428, 7.096], [5.019, 0.186, 7.341], [10.296, 9.234, 3.036], [10.413, 5.909, 4.076], [6.717, 2.532, 1.381], [10.665, 3.165, 6.231], [1.483, 7.672, 4.496], [2.698, 5.313, 0.622], [5.861, 1.781, 4.677], [7.376, 10.145, 7.797], [9.323, 8.395, 5.289], [4.997, 5.099, 5.054], [7.623, 4.332, 4.943], [6.873, 7.221, 6.104], [3.103, 1.357, 5.3], [1.901, 2.112, 0.808], [2.029, 7.748, 7.314], [3.813, 6.586, 9.209], [9.001, 0.477, 4.882], [8.006, 7.071, 9.155], [9.992, 8.817, 7.922], [5.616, 7.577, 3.512], [6.833, 9.781, 10.459], [1.722, 10.212, 1.89], [8.628, 5.432, 0.79], [3.942, 8.709, 0.971], [8.79, 0.416, 2.218], [6.303, 6.695, 0.213], [0.951, 7.242, 1.801], [2.358, 4.966, 6.056], [2.299, 4.2, 8.962], [5.585, 5.38, 7.724], [0.454, 1.669, 3.195], [6.374, 1.337, 9.42], [2.397, 3.644, 3.591], [3.347, 9.605, 4.134], [0.46, 4.392, 1.831], [4.24, 7.987, 5.995], [3.329, 6.285, 3.135], [6.236, 10.42, 2.252], [3.493, 1.095, 2.645], [10.561, 6.169, 7.715], [1.227, 10.202, 5.726], [4.808, 9.074, 9.058], [4.65, 3.819, 10.181], [7.913, 8.081, 1.986], [6.476, 9.838, 4.881], [9.65, 8.422, 10.717], [1.566, 8.964, 10.207], [9.882, 0.649, 7.745], [5.962, 4.832, 2.513], [4.262, 2.884, 7.217], [3.442, 0.318, 10.491], [9.065, 0.636, 10.425], [10.365, 3.247, 8.85], [1.951, 1.453, 8.078]]}}, "structure_relaxed_by_dft": {"cubic_cell_side_angstrom": 10.871, "positions_angstrom": {"Al": [[3.381, 5.115, 10.0], [1.405, 2.944, 2.282], [9.582, 1.366, 3.366], [2.745, 0.585, 1.162], [5.918, 10.464, 8.826], [5.747, 8.206, 5.151], [4.968, 5.906, 3.444], [1.049, 5.755, 0.82]], "Ga": [[6.592, 5.349, 6.112], [3.505, 1.125, 7.037], [2.446, 8.68, 5.75], [3.361, 9.254, 10.148], [8.238, 7.208, 0.341], [8.809, 3.619, 6.139], [10.546, 7.746, 4.023], [0.208, 1.905, 7.636]], "In": [[10.079, 10.102, 6.206], [4.907, 0.123, 3.729], [1.824, 0.275, 3.94], [5.912, 8.437, 1.442], [0.631, 7.65, 8.863], [7.239, 0.639, 0.715], [6.784, 3.072, 3.359], [2.817, 2.354, 9.794], [2.717, 8.163, 2.585], [8.499, 1.984, 9.008], [5.843, 7.164, 9.07], [6.417, 4.424, 0.509], [3.629, 6.276, 7.084], [0.144, 9.122, 1.073], [6.931, 0.596, 6.174], [3.769, 3.319, 5.149], [0.876, 4.566, 7.452], [8.158, 9.632, 3.375], [9.401, 4.839, 2.593], [5.842, 3.249, 8.424], [9.249, 5.138, 9.31], [8.784, 7.218, 6.976], [8.755, 9.737, 9.31], [1.625, 5.494, 4.061]], "O": [[0.143, 5.99, 10.207], [7.552, 3.858, 9.625], [8.291, 5.091, 7.179], [8.917, 2.97, 3.236], [7.615, 2.426, 7.061], [5.011, 0.17, 7.299], [10.284, 9.261, 3.046], [10.351, 5.886, 4.09], [6.649, 2.508, 1.364], [10.641, 3.137, 6.187], [1.471, 7.635, 4.493], [2.679, 5.309, 0.641], [5.805, 1.802, 4.672], [7.357, 10.08, 7.748], [9.249, 8.378, 5.239], [4.981, 5.073, 5.039], [7.614, 4.337, 4.885], [6.845, 7.204, 6.103], [3.072, 1.34, 5.283], [1.889, 2.118, 0.782], [2.017, 7.701, 7.299], [3.797, 6.581, 9.183], [8.954, 0.503, 4.874], [7.988, 7.046, 9.117], [9.972, 8.782, 7.874], [5.608, 7.551, 3.508], [6.815, 9.708, 10.409], [1.736, 10.178, 1.874], [8.596, 5.389, 0.772], [3.93, 8.651, 0.958], [8.742, 0.396, 2.209], [6.267, 6.658, 0.206], [0.904, 7.236, 1.811], [2.36, 4.926, 6.026], [2.283, 4.202, 8.929], [5.565, 5.352, 7.702], [0.449, 1.663, 3.166], [6.357, 1.312, 9.383], [2.406, 3.621, 3.566], [3.334, 9.567, 4.124], [0.446, 4.396, 1.859], [4.226, 7.95, 5.986], [3.313, 6.263, 3.133], [6.204, 10.361, 2.238], [3.492, 1.114, 2.626], [10.518, 6.147, 7.677], [1.216, 10.171, 5.724], [4.788, 9.036, 8.998], [4.622, 3.806, 10.143], [7.913, 8.017, 1.999], [6.448, 9.815, 4.867], [9.627, 8.391, 10.665], [1.545, 8.962, 10.163], [9.82, 0.642, 7.725], [5.949, 4.825, 2.501], [4.232, 2.857, 7.203], [3.461, 0.33, 10.439], [9.046, 0.623, 10.402], [10.329, 3.235, 8.816], [1.941, 1.415, 8.076]]}}, "run_times": ["r²SCAN response to a field in our DFT code, 4 runs (100 atoms): 25 to 30 s each on one H100."]}